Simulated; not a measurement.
{"formula": "Cr5Ir6Si", "space_group": "Immm", "property": "altermagnetism and spin splitting", "method": {"name": "r²SCAN", "program": "dft", "known_error": "Its classing of a given order agreed with a second analysis for all 137 antiferromagnets in our tests, so it is as sure as the calculated order and structure."}, "notes": ["The values leave out spin–orbit coupling.", "The remaining notes are on the crystal's structure and ground state.", "r²SCAN can give a metal moments that are too large, or that the real one lacks, and can choose the wrong order.", "r²SCAN's large moments on Cr made several metals' volumes over 5% too large in our tests."], "structure": {"cell": {"a": 3.985, "b": 6.893, "c": 11.794}, "sites": [["Cr", "2a", 0, 0, 0], ["Cr", "4i", 0, 0, 0.3119], ["Cr", "4j", 0.5, 0, 0.1503], ["Ir", "4h", 0, 0.2136, 0.5], ["Ir", "8l", 0, 0.2714, 0.1662], ["Si", "2d", 0.5, 0, 0.5]], "relaxed_in": "r²SCAN", "starting_structure": "a calculated one from the Alexandria database"}, "values": {"is_altermagnet": false, "largest_spin_moment_within_a_sphere_μB": 2.71}, "ground_state": {"method": "r²SCAN", "program": "dft", "energy_above_hull_meV_per_atom": 0, "magnetic_order": "antiferromagnetic"}, "notes_on_the_results": {"notes": ["In the calculated order, spins are opposed in all of the Cr1–Cr3 pairs at 2.67 Å and in all of the Cr2–Cr3 pairs at 2.76 Å. An element's sites are numbered as they come in the structure. The real crystal's pattern can be another.", "It isn't an altermagnet, since a translation takes one spin's atoms to the other's, which makes the two spins' bands the same at every k-point. None of the orders that were searched is one."]}}